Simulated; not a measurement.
{"formula": "CuMg2Co3O8", "space_group": "R3m", "property": "band gap and magnetic moments under pressure", "method": {"name": "r²SCAN+U (U = 2.3 eV on Co), from cells of slightly less and more volume with the shape and atoms relaxed, at 0 K", "program": "dft", "known_error": "In our tests of r²SCAN on nine mostly stiff crystals without moments, the gap's dE/d ln V was on average 1.0 eV from the measured one and its dE/dP 7 meV per GPa, though a soft crystal's error per GPa can be many times that, and those tests say nothing of a magnet's slopes."}, "notes": ["The remaining notes are on the crystal's structure and ground state.", "r²SCAN binds monovalent Cu in oxides too weakly against divalent Cu and the metal, by about 0.1 eV for each Cu atom in our test against measurement. So it makes Cu₂O unstable against CuO and Cu, though the real one is stable.", "r²SCAN+U can choose the wrong magnetic order, or give one to a crystal that really has none."], "caution": "Some of these results are doubtful; see the notes after them.", "values": {"gap_slope_with_pressure_meV_per_GPa": 0.8, "gap_slope_with_log_volume_eV": -0.15, "least_direct_gap_slope_with_log_volume_eV": 0.22, "log_moment_slope_with_log_volume": 0.26, "hydrostatic_bulk_modulus_GPa": 193}, "structure": {"cell": {"a": 5.697, "c": 14.33}, "sites": [["Cu", "3a", 0, 0, 0], ["Mg", "3a", 0, 0, 0.2413], ["Mg", "3a", 0, 0, 0.6162], ["Co", "9b", 0.166, 0.834, 0.4524], ["O", "3a", 0, 0, 0.3813], ["O", "3a", 0, 0, 0.8568], ["O", "9b", 0.1536, 0.8464, 0.7123], ["O", "9b", 0.1808, 0.8192, 0.1911]], "relaxed_in": "r²SCAN+U (U = 2.3 eV on Co)", "starting_structure": "a calculated one from the Alexandria database"}, "ground_state": {"method": "r²SCAN+U", "program": "dft", "energy_above_hull_meV_per_atom": 58, "band_gap_eV": 0.35, "magnetic_order": "ferromagnetic"}, "notes_on_the_results": {"notes": ["With 1% less and more volume (steps of 0.01 in ln V), and the shape and atoms relaxed, in the same magnetic order, the pressure changes by +1.98 and −1.88 GPa, which is a bulk modulus of 193 GPa. Each 1% of volume changes a by 0.31% and c by 0.38%.", "The r²SCAN+U gap changes by +2 meV when squeezed and by −1 meV when stretched, so dE/d ln V is −0.15 eV and dE/dP is 0.8 meV per GPa.", "The least direct gap changes by −2 meV when squeezed and by +2 meV when stretched, so its dE/d ln V is 0.22 eV and its dE/dP is −1.1 meV per GPa.", "The integral of the spin density's size, which is 0.15 μB per atom, changes by −0.22% when squeezed and by +0.30% when stretched, so d ln m/d ln V is 0.26. The net moment doesn't change.", "A slope of under 1 eV in the volume is within the method's error, so even its sign is unsure.", "The remaining notes are on the crystal's structure and ground state.", "One compound that might be among its lowest competing phases, Cu₅Co₁₉O₃₂ (structure by analogy, space group R3m, with 56 atoms in its primitive cell), went uncalculated, so the energy above the hull may be too low.", "The crystal has moments on Cu, which has no U, and in our tests on such compounds the gap in r²SCAN+U was typically a third of HSE06's."]}, "run_times": {"this_property": ["r²SCAN+U relaxation in a fixed cell, 5 runs (14 atoms, 7×7×7 k-mesh, spin-polarised): from 19 s (1 step) to 36 s (4 steps) on 16 vCPUs (AMD EPYC), summing to 2.1 min.", "r²SCAN+U single point with band energies, 3 runs (14 atoms, 7×7×7 k-mesh, bands at 41 k-points, spin-polarised): 16 to 20 s each on 16 vCPUs (AMD EPYC), summing to 54 s.", "Together these used 49 vCPU-minutes."]}}